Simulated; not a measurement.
{"formula": "Ru2CuZn", "space_group": "P4mm", "property": "electric field gradients and quadrupole couplings", "method": {"name": "r²SCAN", "program": "dft", "known_error": "In our tests on 74 crystals, 83 quadrupole couplings of various elements lay typically 10% from the measured ones, and within 25% four times in five, though small ones can be far off."}, "notes": ["The gradients are for atoms at rest. Vzz is the tensor's principal value of largest size. A coupling is the size of eQVzz/h, for the isotope's tabulated quadrupole moment Q (Stone, IAEA, INDC(NDS)-0833, 2021). A site's number counts its element's sites in the structure's order."], "caution": "Some of these results are doubtful; see the notes after them.", "values": {"sites": {"Ru1": {"Vzz_1e21_V_per_m2": 0.8, "asymmetry": 0.0, "isotope": "101Ru", "quadrupole_coupling_size_MHz": 8.88, "highest_NQR_line_MHz": 2.66}, "Ru2": {"Vzz_1e21_V_per_m2": 0.32, "asymmetry": 0.0, "isotope": "101Ru", "quadrupole_coupling_size_MHz": 3.57, "highest_NQR_line_MHz": 1.07}, "Cu": {"Vzz_1e21_V_per_m2": 1.36, "asymmetry": 0.0, "Vzz_axis": "along c", "isotope": "63Cu", "quadrupole_coupling_size_MHz": 7.22, "highest_NQR_line_MHz": 3.61}, "Zn": {"Vzz_1e21_V_per_m2": -0.46, "asymmetry": 0.0, "isotope": "67Zn", "quadrupole_coupling_size_MHz": 1.34, "highest_NQR_line_MHz": 0.403}}}, "structure": {"cell": {"a": 2.76, "c": 6.846}, "sites": [["Ru", "1a", 0, 0, 0], ["Ru", "1b", 0.5, 0.5, 0.2408], ["Cu", "1a", 0, 0, 0.5026], ["Zn", "1b", 0.5, 0.5, 0.7331]], "relaxed_in": "r²SCAN", "starting_structure": "a calculated one from the Alexandria database"}, "ground_state": {"method": "r²SCAN", "program": "dft", "energy_above_hull_meV_per_atom": 71, "magnetic_order": "none"}, "notes_on_the_results": {"notes": ["By Löwdin's projections, Cu's d orbitals hold 9.76 electrons, and dxy + dx²−y² − (dxz + dyz)/2 − dz² is +0.01, with z along the axis of Vzz. These counts move charge from anions to cations, so they compare only between sites with like neighbours, and to about 0.03 electron. A positive imbalance makes Vzz more positive, but uneven p orbitals, which aren't counted, often outweigh it.", "At Ru1, Ru2 and Zn, a coarser mesh of k-points may change the gradient by up to a quarter, or by 0.04 × 10²¹ V/m² where it is small."]}, "run_times": {"this_property": ["r²SCAN single point with electric field gradients (4 atoms, 19,200 k-points): 19 s on 16 vCPUs (AMD EPYC).", "r²SCAN single point with electric field gradients (4 atoms, 7,200 k-points): 77 s on 4 vCPUs (Intel Xeon).", "r²SCAN single point (4 atoms, 4,046 k-points): 44 s on 4 vCPUs (Intel Xeon).", "Together these used 13 vCPU-minutes."]}}